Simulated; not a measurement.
{"formula": "V7Ge", "space_group": "Pm-3", "property": "optical response and colour of a metal", "method": {"name": "r²SCAN", "program": "dft", "known_error": "In our tests on 21 metals, its reflectance near 633 nm missed the measured one by 4 percentage points in the median, but by 19 to 28 in copper, TiN and AuAl₂, and in an earlier test by 38 in VN."}, "notes": ["The spectrum is that of independent particles, without local fields or spin–orbit coupling. The free electrons' damping isn't calculated, but taken as 0.1 eV. The transitions between bands are smeared by 0.1 eV, and their lifetimes, which would smooth peaks and dips, are left out.", "A reflectance is a flat surface's at normal incidence, and the colour is that of its mirror reflection in daylight. They and ε are means over polarisations. The film is free-standing and has that mean ε, and the sunlight is AM1.5G. The sphere is far smaller than the wavelength, and a value for a range is a mean over photon energy. The dip is the lowest clear local minimum from 390 to 750 nm, and its place is only rough.", "The lowest plasmon is taken as the first energy at which ε₁ rises through zero with an ε₂ under 2, or under 5 if that zero is sharp. The strongest peak of energy loss can lie far higher. Over 8 eV ε₁ often grazes zero, so the plasmon can be many eV wide, and another zero could have counted. Its energy hasn't been tested against measurement."], "structure": {"cell": {"a": 4.74}, "sites": [["V", "1a", 0, 0, 0], ["V", "6f", 0.2441, 0, 0.5], ["Ge", "1b", 0.5, 0.5, 0.5]], "relaxed_in": "r²SCAN", "starting_structure": "a calculated one, made by putting other elements into a structure from the Materials Project or the Crystallography Open Database and relaxing it with the learned potential PET-OMat"}, "values": {"unscreened_plasma_energy_of_free_electrons_eV": 2.68, "lowest_plasmon_eV": 21.41, "interband_onset_eV": null, "reflectance_percent": {"450 nm": 55, "550 nm": 62, "633 nm": 63, "650 nm": 63}, "permittivity_at_633_nm": {"ε1": -3.3, "ε2": 32}, "dip_in_reflectance": {"wavelength_nm": 460, "reflectance_percent": 55}, "interband_ε2": {"0.5 eV": 117, "0.75 eV": 97, "1 eV": 73, "1.25 eV": 48, "1.5 eV": 34, "2 eV": 31, "3 eV": 23, "5 eV": 11}, "plasmonic_quality_−ε1/ε2_at_633_nm": 0.1, "colour_CIELAB": {"L*": 83, "a*": 0, "b*": 6, "C*": 6}, "sunlight_absorbed_by_an_opaque_piece_percent": 35, "daylight_through_a_10_nm_film_percent": 16, "absorption_of_a_small_sphere_in_water_um2_per_um3": {"400 to 700 nm": 11, "700 to 1350 nm": 3.5}, "mean_interband_ε2_from_800_to_2500_nm": 72}, "ground_state": {"method": "r²SCAN", "program": "dft", "energy_above_hull_meV_per_atom": 0, "magnetic_order": "none"}, "notes_on_the_results": {"notes": ["The mean ε₁ first rises through zero at 0.15 eV, but with an ε₂ of 348 that is too damped to count as a plasmon. The lowest zero that is sharp, or has little loss, is the plasmon at 21.41 eV.", "The mean ε₂ of the transitions between bands is already over 1 at 0.3 eV, the lowest energy that is looked at, so no onset is given. A clear window, in which it stays under 1 just above the plasmon, is looked for only where the plasmon lies under 5 eV.", "The absorption of a small sphere of it in water has no strong, clear peak between 0.5 and 5 eV, but rises to 45 μm² per μm³ by 5 eV. The sphere's plasmon needs ε₁ near −3.5 and a small ε₂."]}, "run_times": {"this_property": ["r²SCAN single point with independent-particle optics (8 atoms, 9×9×9 k-mesh, 69 empty bands): 5.2 min on 4 vCPUs (AMD EPYC)."]}}